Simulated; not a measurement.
{"formula": "Sc4AgAu2Zn", "space_group": "R-3m", "property": "optical response and colour of a metal", "method": {"name": "r²SCAN", "program": "dft", "known_error": "In our tests on 21 metals, its reflectance near 633 nm missed the measured one by 4 percentage points in the median, but by 19 to 28 in copper, TiN and AuAl₂, and in an earlier test by 38 in VN."}, "notes": ["The spectrum is that of independent particles, without local fields or spin–orbit coupling. The free electrons' damping isn't calculated, but taken as 0.1 eV. The transitions between bands are smeared by 0.1 eV, and their lifetimes, which would smooth peaks and dips, are left out.", "A reflectance is a flat surface's at normal incidence, and the colour is that of its mirror reflection in daylight. They and ε are means over polarisations. The film is free-standing and has that mean ε, and the sunlight is AM1.5G. The sphere is far smaller than the wavelength, and a value for a range is a mean over photon energy.", "r²SCAN puts the filled d bands of Au too high, so any transitions from them begin too low, in a true metal by some tenths of an eV.", "The lowest plasmon is taken as the first energy at which ε₁ rises through zero with an ε₂ under 2, or under 5 if that zero is sharp. The strongest peak of energy loss can lie far higher. Over 8 eV ε₁ often grazes zero, so the plasmon can be many eV wide, and another zero could have counted. Its energy hasn't been tested against measurement."], "values": {"unscreened_plasma_energy_of_free_electrons_eV": 4.27, "least_unscreened_plasma_energy_over_polarisations_eV": 4.1, "polarisation_of_plasmon_and_onset": "none, as they are those of the mean ε", "lowest_plasmon_eV": 12.21, "interband_onset_eV": null, "reflectance_percent": {"450 nm": 36, "550 nm": 33, "633 nm": 41, "650 nm": 43}, "permittivity_at_633_nm": {"ε1": -1.0, "ε2": 7.6}, "interband_ε2": {"0.5 eV": 74, "0.75 eV": 24, "1 eV": 11, "1.25 eV": 8.8, "1.5 eV": 8.4, "2 eV": 7.2, "3 eV": 8.5, "5 eV": 6.7}, "plasmonic_quality_−ε1/ε2_at_633_nm": 0.13, "colour_CIELAB": {"L*": 65, "a*": 7, "b*": -2, "C*": 7}, "sunlight_absorbed_by_an_opaque_piece_percent": 45, "daylight_through_a_10_nm_film_percent": 49, "width_of_hyperbolic_range_eV": 0.0, "absorption_of_a_small_sphere_in_water_um2_per_um3": {"400 to 700 nm": 23, "700 to 1350 nm": 11}, "mean_interband_ε2_from_800_to_2500_nm": 19}, "structure": {"cell": {"a": 4.772, "c": 23.418}, "sites": [["Sc", "6c", 0, 0, 0.126], ["Sc", "6c", 0, 0, 0.3762], ["Ag", "3a", 0, 0, 0], ["Au", "6c", 0, 0, 0.2483], ["Zn", "3b", 0, 0, 0.5]], "relaxed_in": "r²SCAN", "starting_structure": "a calculated one from the Alexandria database"}, "ground_state": {"method": "r²SCAN", "program": "dft", "energy_above_hull_meV_per_atom": 13, "magnetic_order": "none"}, "notes_on_the_results": {"notes": ["The free electrons' plasma energy is 4.27 eV (4.4 across c and 4.1 along c). The mean ε₁ first rises through zero at 2.05 eV, but with an ε₂ of 7.3 that is too damped to count as a plasmon. The lowest zero that is sharp, or has little loss, is the plasmon at 12.21 eV.", "Up to 8 eV, the mean ε₂ of the transitions between bands has local peaks of 9.0 at 2.7 eV, 8.8 at 4.0 eV and 12 at 5.7 eV. It is already over 1 at 0.3 eV, the lowest energy that is looked at, so no onset is given. A clear window, in which it stays under 1 just above the plasmon, is looked for only where the plasmon lies under 5 eV.", "Between 0.5 and 5 eV, a small sphere of it in water absorbs with its most prominent peak at 4.84 eV, where its cross-section for each volume is 44 μm² per μm³ and ε is 2.1 + 6.9i. The sphere's plasmon needs ε₁ near −3.5 and a small ε₂."]}, "run_times": {"this_property": ["r²SCAN single point with independent-particle optics (8 atoms, 500 k-points, 123 bands, k·p interpolation between the k-points): 91 s on 4 vCPUs (AMD EPYC)."]}}